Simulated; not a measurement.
{"formula": "NaBH4", "space_group": "P4_2/nmc", "property": "self-trapping of a carrier as a small polaron", "of": {"carrier": "electron"}, "method": {"name": "r²SCAN supercell at one k-point, searched from several distortions in PBEsol, with the carrier's self-interaction avoided by taking its energy from an orbital of the distorted, neutral cell and its forces from a run with a twentieth of it", "program": "VASP 6.6.1, with our DFT code for the permittivities", "known_error": "In 34 cases in oxides and halides, of which only three were free holes, it agreed with measurement on whether a carrier traps itself."}, "notes": ["A starting distortion around a single atom was calculated for B and Na, and for no other element.", "The remaining notes are on the crystal's structure and ground state.", "The gap in r²SCAN is typically 20 to 30% too narrow, by our tests."], "caution": "The crystal's structure or ground state is in some doubt; see the notes after the results.", "structure": {"origin_choice": 2, "cell": {"a": 4.294, "c": 5.803}, "sites": [["Na", "2a", 0.75, 0.25, 0.75], ["B", "2b", 0.75, 0.25, 0.25], ["H", "8g", 0.25, 0.5175, 0.6295]], "relaxed_in": "r²SCAN", "starting_structure": "a calculated one from the Materials Project"}, "values": {"trapping_energy_eV": 0.0}, "ground_state": {"method": "r²SCAN", "program": "our DFT code", "energy_above_hull_meV_per_atom": 0, "magnetic_order": "none"}, "notes_on_the_results": {"notes": ["The supercell has 96 atoms, and its images lie 10.4 Å apart. In that cell, at one mean-value k-point, away from Γ, VASP relaxed three starting distortions with PBEsol, in which none bound the electron, and then the likeliest of them with r²SCAN. In r²SCAN, at that k-point, the undistorted cell's lowest empty orbital is 53% on B, 31% on H and 16% on Na, counting only what lies within spheres about the atoms, which would miss much of it if it is s-like.", "No self-trapped electron was found. From the likeliest starting structure it spread too far to count as localised in both functionals, even when the forces that it exerts on the atoms were artificially increased. So the trapping energy is given as 0. A large polaron, wider than the cell, isn't ruled out.", "The remaining notes are on the crystal's structure and ground state.", "The crystal's relaxation began in space group P-42_1c with 12 atoms in the primitive cell, and ended within 0.03 Å of the higher symmetry of space group P4_2/nmc."]}, "run_times": {"this_property": ["Our DFT code, r²SCAN single point, 2 runs (12 atoms): 4 s (96 k-points) and 6 s (360 k-points) on 4 vCPUs (Intel Xeon).", "Our DFT code, r²SCAN DFPT Γ-point phonons, permittivity and Born charges with their ground state (12 atoms, 96 k-points, further k-points of its own for the field's response): 15 s on 16 vCPUs (AMD EPYC)."]}}